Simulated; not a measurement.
{"formula": "PbSbO2Cl", "space_group": "Cmcm", "property": "phonon spectrum", "method": {"name": "harmonic phonons by finite displacements in r²SCAN", "program": "The DFT code for the forces and phonopy 4.13 for the interpolation, with our own scripts for the force constants and sums", "known_error": "In our tests of r²SCAN on insulators without moments, the highest optical frequency at Γ, without any longitudinal shift, was typically 1.3% from the measured one (91 crystals) and the entropy at 298 K 1.2% (62), with nine in ten within about 6 and 4%, but one soft polar mode was 30% too low."}, "notes": ["The force constants are from frozen waves at 6 distinct wavevectors, on a superlattice that is at least 10 Å across.", "The LO–TO splitting is from Born charges and ε∞ found by perturbation theory with r²SCAN.", "The optical frequencies at Γ are without the shift of the longitudinal modes.", "The sums over the modes are given whether or not the crystal survives to each temperature, and leave out anharmonicity and thermal expansion.", "An instability between the calculated wavevectors could be missed, as could a weak one to a uniform strain.", "The Debye temperature is that of a Debye spectrum with the same mean frequency, and can lie far from the usual one, which rests on the sound waves.", "The dispersion's lines are in the reciprocal axes of the conventional cell, and run from Γ up to the wave that doubles the primitive cell. A point with * is interpolated, which is least sure for the lowest branches, and can make a real mode imaginary. At ζ = 0 the longitudinal modes have their shift for that direction.", "Wavevectors q are in the reciprocal axes of the conventional cell. After ≡ comes the shortest equivalent one.", "The vibrations are calculated without spin–orbit coupling, which can shift them with such heavy atoms.", "The remaining notes are on the crystal's structure and ground state.", "The gap in r²SCAN is typically 20 to 30% too narrow, by our tests.", "With spin–orbit coupling a gap in r²SCAN is usually too narrow, so it needn't be nearer the real one than the gap without."], "values": {"has_imaginary_modes": false, "highest_frequency_cm-1": 603, "optical_frequencies_at_gamma_cm-1": [58, 66, 73, 79, 85, 89, 99, 110, 119, 122, 124, 136, 136, 150, 211, 216, 229, 248, 290, 323, 359, 408, 416, 463, 497, 547, 579], "highest_longitudinal_frequency_at_gamma_cm-1": 603, "frequencies_at_zone_boundary_cm-1": {"q = (1, 0, 0) ≡ (0, 1, 0)": [27, 33, 56, 60, 65, 79, 90, 97, 102, 110, 114, 118, 119, 120, 128, 150, 154, 216, 217, 228, 244, 290, 324, 359, 416, 451, 463, 496, 560, 593], "q = (1/2, 1/2, 0)": [37, 47, 49, 60, 64, 70, 72, 84, 85, 98, 104, 122, 124, 126, 138, 139, 153, 212, 223, 246, 313, 318, 336, 371, 416, 468, 476, 486, 546, 575], "q = (0, 0, 1/2)": [49, 49, 49, 49, 74, 74, 75, 75, 97, 97, 112, 112, 124, 124, 154, 154, 200, 200, 266, 266, 326, 326, 341, 341, 432, 432, 522, 522, 544, 544], "q = (1, 0, 1/2) ≡ (0, 1, 1/2)": [50, 50, 53, 53, 87, 87, 92, 92, 97, 97, 102, 102, 109, 109, 146, 146, 201, 201, 266, 266, 326, 326, 350, 350, 432, 432, 502, 502, 545, 545], "q = (1/2, 1/2, 1/2)": [56, 56, 59, 59, 68, 68, 87, 87, 97, 97, 114, 114, 125, 125, 151, 151, 203, 203, 290, 290, 329, 329, 390, 390, 446, 446, 484, 484, 530, 530]}, "dispersion_cm-1": {"(ζ, 0, 0)": {"ζ = 0": [0, 0, 0, 58, 66, 73, 79, 85, 99, 110, 119, 122, 124, 129, 136, 150, 161, 211, 216, 229, 248, 290, 323, 408, 416, 463, 489, 497, 547, 579], "ζ = 1/2*": [32, 47, 49, 55, 71, 72, 73, 83, 86, 97, 103, 118, 125, 132, 132, 141, 153, 212, 223, 246, 311, 318, 336, 373, 416, 468, 476, 487, 548, 573], "ζ = 1": [27, 33, 56, 60, 65, 79, 90, 97, 102, 110, 114, 118, 119, 120, 128, 150, 154, 216, 217, 228, 244, 290, 324, 359, 416, 451, 463, 496, 560, 593]}, "(0, ζ, 0)": {"ζ = 0": [0, 0, 0, 58, 66, 73, 85, 89, 99, 110, 118, 119, 122, 136, 136, 150, 156, 211, 216, 229, 248, 290, 323, 359, 416, 454, 463, 497, 547, 603], "ζ = 1/2*": [19, 24, 37, 59, 65, 76, 87, 93, 106, 107, 115, 118, 121, 129, 133, 150, 155, 214, 217, 229, 246, 290, 323, 359, 416, 452, 464, 496, 553, 599], "ζ = 1": [27, 33, 56, 60, 65, 79, 90, 97, 102, 110, 114, 118, 119, 120, 128, 150, 154, 216, 217, 228, 244, 290, 324, 359, 416, 451, 463, 496, 560, 593]}, "(0, 0, ζ)": {"ζ = 0": [0, 0, 0, 58, 66, 79, 81, 85, 89, 99, 110, 122, 124, 136, 136, 150, 153, 216, 225, 229, 248, 290, 359, 408, 416, 463, 490, 497, 547, 579], "ζ = 1/4*": [23, 30, 60, 61, 71, 71, 83, 84, 85, 94, 107, 119, 123, 128, 143, 156, 190, 212, 222, 255, 280, 307, 346, 389, 420, 454, 504, 507, 543, 569], "ζ = 1/2": [49, 49, 49, 49, 74, 74, 75, 75, 97, 97, 112, 112, 124, 124, 154, 154, 200, 200, 266, 266, 326, 326, 341, 341, 432, 432, 522, 522, 544, 544]}}, "density_of_states": {"bin_width_cm-1": 40, "percent_of_modes": [2, 18, 20, 13, 3, 6, 4, 4, 5, 4, 4, 5, 4, 5, 2]}, "mean_frequency_cm-1": 222, "mean_frequency_by_element_cm-1": {"Pb": 72, "Sb": 162, "O": 380, "Cl": 119}, "debye_temperature_of_the_mean_frequency_K": 427, "widest_gap_cm-1": 7, "branch_groups": [{"branches": 28, "range_cm-1": [0, 522], "kinetic_energy_percent": {"O": 36, "Cl": 21, "Pb": 21, "Sb": 21}}, {"branches": 2, "range_cm-1": [529, 603], "kinetic_energy_percent": {"O": 96}}], "zero_point_energy_meV_per_atom": 41.4, "vibrational_free_energy_meV_per_atom": {"50 K": 41, "100 K": 36, "200 K": 17, "298 K": -12, "600 K": -141, "1000 K": -370}, "vibrational_entropy_J_per_K_mol_atoms": {"50 K": 4.9, "100 K": 12.4, "200 K": 24.0, "298 K": 32.3, "600 K": 48.5, "1000 K": 61.0}, "isochoric_heat_capacity_J_per_K_mol_atoms": {"50 K": 8.0, "100 K": 13.8, "200 K": 19.5, "298 K": 21.9, "600 K": 24.1, "1000 K": 24.6}, "isochoric_specific_heat_at_298_K_J_per_g_K": 0.277, "mean_on_site_force_constant_N_per_m": {"Pb": 80, "Sb": 264, "O": 152, "Cl": 32}, "rms_displacement_along_one_axis_at_298_K_Å": {"Pb": 0.106, "Sb": 0.087, "O": 0.104, "Cl": 0.137}, "rms_displacement_along_one_axis_at_0_K_Å": {"Pb": 0.037, "Sb": 0.035, "O": 0.06, "Cl": 0.066}, "rms_displacement_by_axis_at_298_K_Å": {"Pb": {"a": 0.106, "b": 0.107, "c": 0.104}, "Sb": {"a": 0.094, "b": 0.09, "c": 0.078}, "O": {"a": 0.095, "b": 0.119, "c": 0.096}, "Cl": {"a": 0.135, "b": 0.154, "c": 0.119}}}, "structure": {"cell": {"a": 5.632, "b": 12.356, "c": 5.457}, "sites": [["Pb", "4c", 0, 0.1178, 0.25], ["Sb", "4c", 0, 0.4215, 0.25], ["O", "8e", 0.2741, 0, 0], ["Cl", "4c", 0, 0.7569, 0.25]], "relaxed_in": "r²SCAN", "starting_structure": "a measured one from the Crystallography Open Database"}, "ground_state": {"method": "r²SCAN", "program": "dft", "energy_above_hull_meV_per_atom": 0, "magnetic_order": "none"}, "notes_on_the_results": {"notes": ["The zone's boundary is listed only where a wave doubles the cell. The softest mode there has 66% of its kinetic energy on Pb and 28% on Sb, and moves the atoms mostly along a. Pb moves furthest."]}, "run_times": {"this_property": ["r²SCAN single point, 11 runs (10 atoms, 128 k-points): 15 to 27 s each on 4 vCPUs (AMD EPYC), summing to 4.1 min.", "r²SCAN single point, 32 runs (20 atoms, 64 k-points): 13 to 23 s each on 16 vCPUs (AMD EPYC), summing to 9.4 min.", "r²SCAN DFPT permittivity and Born charges with their ground state (10 atoms, 96 k-points, further k-points of its own for the field's response): 20 s on 16 vCPUs (AMD EPYC).", "phonopy, phonon spectrum and thermal properties from given force constants (10 atoms): 3 s on 4 vCPUs (AMD EPYC).", "phonopy, phonon density of states from given force constants (10 atoms): 2 s on 4 vCPUs (AMD EPYC).", "phonopy, phonon dispersion from given force constants (10 atoms): 2 s on 4 vCPUs (AMD EPYC).", "Together these used 2.9 vCPU-hours."]}}